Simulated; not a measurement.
{"formula": "CrIrAl2", "space_group": "Fm-3m", "property": "magnetic ground state among collinear orders", "method": {"name": "r²SCAN", "program": "dft", "known_error": "On metals of V to Ni other than oxides and halides in our tests, it told rightly whether a magnet has a net moment or is an antiferromagnet in 82 of 96, made strong magnets' net moments 14% too large on average, and gave moments to 13 of 22 that have no magnetic order. Its competing phases and elements may have used any of our builds. Put on one zero, their energies agreed within 0.13 meV per atom in nine of ten, but about one magnetic run in fifty ended in another state."}, "notes": ["The moments are spins alone, and a site's is that within a sphere whose radius is about 0.4 of its atom's shortest bond.", "The values with spin–orbit coupling rest on a further run, with no atom moved and the spins started along c. All the others leave it out.", "The polarisation is averaged over about 0.1 eV.", "Moments that are too large can reverse the polarisation's sign, as they do in iron.", "In our tests r²SCAN made most magnetic metals' net moments too large, a few by over half. A weak moment can be several times too large, and even a large one may not be real."], "caution": "Some of these results are doubtful; see the notes after them.", "structure": {"cell": {"a": 6.035}, "sites": [["Cr", "4a", 0, 0, 0], ["Ir", "4b", 0.5, 0.5, 0.5], ["Al", "8c", 0.25, 0.25, 0.25]], "relaxed_in": "r²SCAN", "starting_structure": "a calculated one from the Alexandria database"}, "values": {"magnetic_order": "ferromagnetic", "kind_of_order_is_decided_in_this_method": true, "net_moment_μB_per_formula_unit": 3.24, "magnetisation_T": 0.69, "site_moments_μB": {"Cr": 3.08}, "spin_polarisation_at_fermi_level_percent": 70, "with_spin_orbit": {"sizes_of_spin_moments_μB": {"Cr": 3.09}, "net_spin_moment_μB_per_formula_unit": 3.25}, "without_it_on_the_same_k_points": {"sizes_of_spin_moments_μB": {"Cr": 3.08}, "net_spin_moment_μB_per_formula_unit": 3.24}, "list_of_orders": [{"order": "parallel spins", "energy_meV_per_magnetic_atom": 0}, {"order": "spins opposed in 1/4 of the Cr–Cr pairs at 4.27 Å and half at 6.03 Å", "energy_meV_per_magnetic_atom": 38}, {"order": "spins opposed in half of the Cr–Cr pairs at 4.27 Å and all at 6.03 Å", "energy_meV_per_magnetic_atom": 94}, {"order": "spins opposed in 2/3 of the Cr–Cr pairs at 4.27 Å and 1/3 at 6.03 Å", "energy_meV_per_magnetic_atom": 173}]}, "ground_state": {"method": "r²SCAN", "program": "dft", "energy_above_hull_meV_per_atom": 0}, "notes_on_the_results": {"notes": ["By their coarse meshes of k-points, the list's energies can be several meV off.", "This is the lowest state found from five collinear starts. The list's distances and energies, per Cr, are from rougher runs with fewer k-points, on the structure relaxed from parallel spins. With the two compared states relaxed and with the full k-points, the best other state lies 30 meV per Cr higher. The best other state turns over less often than the simplest orders do, as with two layers up and two down, or unevenly, as with one spin in four. Against parallel spins, the lowest of the simplest lies at +90 meV per Cr with the full k-points. The list leaves out further states, from +215 up."]}}